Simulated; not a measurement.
{"formula": "C12H9N5PtS2", "space_group": "P-1", "property": "electric field gradients and quadrupole couplings", "method": {"name": "r²SCAN+rVV10", "program": "dft", "known_error": "In our tests on 74 crystals, 83 quadrupole couplings of various elements lay typically 10% from the measured ones, and within 25% four times in five, though small ones can be far off."}, "notes": ["The gradients are for atoms at rest. Vzz is the tensor's principal value of largest size. A coupling is the size of eQVzz/h, for the isotope's tabulated quadrupole moment Q (Stone, IAEA, INDC(NDS)-0833, 2021). A site's number counts its element's sites in the structure's order.", "Spin–orbit coupling is left out, which can move the gradients at and beside Pt. In our tests it moved some heavy elements' by next to nothing, and Bi's in Bi₂Se₃ by over half.", "Our tests had no ²H, and no ¹⁴N in a molecule. Where water or a CH₃, NH₃ or NH₄ group turns, a measured coupling is an average, and can be far smaller.", "The remaining notes are on the crystal's structure and ground state.", "In a crystal of molecules, the gap in r²SCAN+rVV10 was typically 35 to 45% narrower than by G₀W₀ in our tests."], "caution": "Some of these results are doubtful; see the notes after them.", "values": {"sites": {"Pt": {"Vzz_1e21_V_per_m2": null}, "C1": {"Vzz_1e21_V_per_m2": -3.02, "asymmetry": 0.04}, "C2": {"Vzz_1e21_V_per_m2": -2.25, "asymmetry": 0.47}, "C3": {"Vzz_1e21_V_per_m2": 2.38, "asymmetry": 0.54}, "C4": {"Vzz_1e21_V_per_m2": -3.07, "asymmetry": 0.69}, "C5": {"Vzz_1e21_V_per_m2": -2.21, "asymmetry": 0.56}, "C6": {"Vzz_1e21_V_per_m2": 3.94, "asymmetry": 0.04}, "C7": {"Vzz_1e21_V_per_m2": -2.75, "asymmetry": 0.02}, "C8": {"Vzz_1e21_V_per_m2": 2.52, "asymmetry": 0.05}, "C9": {"Vzz_1e21_V_per_m2": 2.15, "asymmetry": 0.56}, "C10": {"Vzz_1e21_V_per_m2": -3.1, "asymmetry": 0.69}, "C11": {"Vzz_1e21_V_per_m2": 2.5, "asymmetry": 0.05}, "C12": {"Vzz_1e21_V_per_m2": 4.07, "asymmetry": 0.03}, "N1": {"Vzz_1e21_V_per_m2": -5.69, "asymmetry": 0.55, "Vzz_axis": "towards a neighbouring C", "isotope": "14N", "quadrupole_coupling_size_MHz": 2.81, "highest_NQR_line_MHz": 2.5}, "N2": {"Vzz_1e21_V_per_m2": -7.81, "asymmetry": 0.56, "Vzz_axis": "at 78° to the line to its nearest atom, an H", "isotope": "14N", "quadrupole_coupling_size_MHz": 3.86, "highest_NQR_line_MHz": 3.43}, "N3": {"Vzz_1e21_V_per_m2": 2.89, "asymmetry": 0.75, "Vzz_axis": "at 28° to its shortest bond (to C)", "isotope": "14N", "quadrupole_coupling_size_MHz": 1.43, "highest_NQR_line_MHz": 1.34}, "N4": {"Vzz_1e21_V_per_m2": 2.91, "asymmetry": 0.83, "Vzz_axis": "at 27° to its shortest bond (to C)", "isotope": "14N", "quadrupole_coupling_size_MHz": 1.44, "highest_NQR_line_MHz": 1.38}, "N5": {"Vzz_1e21_V_per_m2": -6.73, "asymmetry": 0.44, "Vzz_axis": "towards a neighbouring C", "isotope": "14N", "quadrupole_coupling_size_MHz": 3.33, "highest_NQR_line_MHz": 2.86}, "H1": {"Vzz_1e21_V_per_m2": 2.66, "asymmetry": 0.26, "isotope": "2H", "quadrupole_coupling_size_MHz": 0.184, "highest_NQR_line_MHz": 0.15}, "H2": {"Vzz_1e21_V_per_m2": 2.76, "asymmetry": 0.07, "isotope": "2H", "quadrupole_coupling_size_MHz": 0.191, "highest_NQR_line_MHz": 0.146}, "H3": {"Vzz_1e21_V_per_m2": 2.82, "asymmetry": 0.09, "isotope": "2H", "quadrupole_coupling_size_MHz": 0.195, "highest_NQR_line_MHz": 0.151}, "H4": {"Vzz_1e21_V_per_m2": 2.85, "asymmetry": 0.04, "isotope": "2H", "quadrupole_coupling_size_MHz": 0.197, "highest_NQR_line_MHz": 0.15}, "H5": {"Vzz_1e21_V_per_m2": 2.9, "asymmetry": 0.06, "isotope": "2H", "quadrupole_coupling_size_MHz": 0.201, "highest_NQR_line_MHz": 0.154}, "H6": {"Vzz_1e21_V_per_m2": 2.82, "asymmetry": 0.08, "isotope": "2H", "quadrupole_coupling_size_MHz": 0.195, "highest_NQR_line_MHz": 0.15}, "H7": {"Vzz_1e21_V_per_m2": 2.8, "asymmetry": 0.03, "isotope": "2H", "quadrupole_coupling_size_MHz": 0.193, "highest_NQR_line_MHz": 0.147}, "H8": {"Vzz_1e21_V_per_m2": 2.91, "asymmetry": 0.07, "isotope": "2H", "quadrupole_coupling_size_MHz": 0.201, "highest_NQR_line_MHz": 0.154}, "H9": {"Vzz_1e21_V_per_m2": 2.84, "asymmetry": 0.09, "isotope": "2H", "quadrupole_coupling_size_MHz": 0.196, "highest_NQR_line_MHz": 0.152}, "S1": {"Vzz_1e21_V_per_m2": 21.5, "asymmetry": 0.77, "isotope": "33S", "quadrupole_coupling_size_MHz": 36.1, "highest_NQR_line_MHz": 19.8}, "S2": {"Vzz_1e21_V_per_m2": 21.7, "asymmetry": 0.9, "isotope": "33S", "quadrupole_coupling_size_MHz": 36.5, "highest_NQR_line_MHz": 20.5}}}, "structure": {"cell": {"a": 7.362, "b": 9.848, "c": 9.73, "alpha": 95.08, "beta": 90.49, "gamma": 109.01}, "sites": [["Pt", "2i", 0.0011, -0.0049, 0.2692], ["C", "2i", 0.0684, 0.7132, 0.6272], ["C", "2i", 0.0648, 0.7277, 0.1536], ["C", "2i", 0.1599, 0.644, 0.0804], ["C", "2i", 0.2082, 0.9203, 0.0261], ["C", "2i", 0.2267, 0.3107, 0.7123], ["C", "2i", 0.2773, 0.701, 0.9763], ["C", "2i", 0.2698, 0.2696, 0.1412], ["C", "2i", 0.2979, 0.841, 0.9459], ["C", "2i", 0.378, 0.4268, 0.6715], ["C", "2i", 0.4152, 0.1623, 0.6851], ["C", "2i", 0.431, 0.7275, 0.3542], ["C", "2i", 0.4506, 0.5923, 0.3625], ["N", "2i", 0.0438, 0.5996, 0.6647], ["N", "2i", 0.0594, 0.3348, 0.7481], ["N", "2i", 0.0974, 0.8666, 0.1318], ["N", "2i", 0.2438, 0.1787, 0.7145], ["N", "2i", 0.2648, 0.3351, 0.0477], ["H", "2i", 0.056, 0.4348, 0.728], ["H", "2i", 0.1375, 0.5348, 0.1052], ["H", "2i", 0.2246, 0.0306, 0.0091], ["H", "2i", 0.3511, 0.6365, 0.9195], ["H", "2i", 0.2986, 0.7478, 0.3784], ["H", "2i", 0.3566, 0.5304, 0.6695], ["H", "2i", 0.3313, 0.5028, 0.3918], ["H", "2i", 0.385, 0.8886, 0.8626], ["H", "2i", 0.4229, 0.0552, 0.6909], ["S", "2i", 0.1078, 0.8715, 0.5653], ["S", "2i", 0.2915, 0.1803, 0.2749]], "relaxed_in": "r²SCAN+rVV10", "starting_structure": "a measured one from the Crystallography Open Database"}, "ground_state": {"method": "r²SCAN+rVV10", "program": "dft", "energy_above_hull_meV_per_atom": 247, "magnetic_order": "none"}, "notes_on_the_results": {"notes": ["In 10²¹ V/m², Vzz comes out as +16.5 (asymmetry 0.28) at Pt. That isn't given as a value, since it's what is left of large parts that cancel, on which our codes have disagreed.", "By Löwdin's projections, N1's p orbital along the axis of Vzz holds 1.46 electrons, and the two across it 1.18 each on average; N2's p orbital along the axis of Vzz holds 1.60 electrons, and the two across it 1.24 each on average; N5's p orbital along the axis of Vzz holds 1.48 electrons, and the two across it 1.14 each on average. These counts move charge from anions to cations, so they compare only between sites with like neighbours, and to about 0.03 electron. In our tests such counts followed large changes of a gradient, but not always those of about 10%.", "Where the asymmetry is near 1, Vzz's sign and axis say little.", "The remaining notes are on the crystal's structure and ground state.", "The crystal's relaxation moved far from the starting structure."]}, "run_times": {"this_property": ["r²SCAN+rVV10 single point with electric field gradients (58 atoms, 60 k-points): 62 s on 16 vCPUs (Intel Xeon).", "r²SCAN+rVV10 single point (58 atoms, 60 k-points): 61 s on 16 vCPUs (Intel Xeon).", "Together these used 33 vCPU-minutes."]}}